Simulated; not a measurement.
{"formula": "Ag4RhF7", "space_group": "C2/m", "property": "effective masses", "method": {"name": "r²SCAN without spin–orbit coupling or phonons, as the bare bands' conductivity masses, averaged over each edge's carriers at 300 K", "program": "The DFT code and BoltzTraP2 26.3.1"}, "notes": ["A carrier's mass is the harmonic mean over directions.", "The distance to the next band is the least at one k-point, among the states within 0.1 eV of the edge.", "Coordinates of k are in the reciprocal axes of the conventional cell.", "The remaining notes are on the crystal's structure and ground state.", "r²SCAN puts Cu's and Ag's filled d levels too high, so such a compound's gap is typically 1 to 2 eV too narrow, and can close."], "caution": "Some of these results are doubtful; see the notes after them.", "structure": {"cell": {"a": 15.772, "b": 3.999, "c": 5.419, "beta": 100.03}, "sites": [["Ag", "4i", 0.3011, 0, 0.8248], ["Ag", "4i", 0.4058, 0, 0.4241], ["Rh", "2a", 0, 0, 0], ["F", "2b", 0, 0.5, 0], ["F", "4i", 0.0678, 0, 0.3415], ["F", "4i", 0.109, 0, -0.1319], ["F", "4i", 0.2597, 0, 0.2732]], "relaxed_in": "r²SCAN", "starting_structure": "a calculated one from the Alexandria database"}, "values": {"electron_mass_mₑ": 0.83, "electron_masses_by_direction_mₑ": {"along b": 0.29, "at 10° from the normal to the bc plane": 11, "at 10° from c": 17}, "electron_density_of_states_mass_mₑ": 2.4, "effective_density_of_conduction_states_at_300_K_per_cm3": 9.3e+19, "conduction_bottom_at": "Γ", "distance_to_the_next_conduction_band_eV": 0.59, "hole_mass_mₑ": 4.4, "hole_masses_by_direction_mₑ": {"along b": 2.3, "at 22° from [101]": 7.1, "at 30° from [10−1]": 9.7}, "hole_density_of_states_mass_mₑ": 9.6, "effective_density_of_valence_states_at_300_K_per_cm3": 7.5e+20, "valence_top_at": "zone-boundary point k = (1, 0, −0.5)", "distance_to_the_next_valence_band_eV": 0.0}, "ground_state": {"method": "r²SCAN", "program": "dft", "energy_above_hull_meV_per_atom": 66, "magnetic_order": "none"}, "notes_on_the_results": {"notes": ["HSE06 puts the valence top near k = (0.97, 0.13, −0.5), so the holes' masses may differ from these.", "The gap of these bands, 0.53 eV, is well under HSE06's with spin–orbit coupling, 1.93, but HSE06 can overstate the gaps of such compounds, so either may be the nearer.", "The remaining notes are on the crystal's structure and ground state.", "The crystal's relaxation moved far from the starting structure."], "on_the_method": {"known_error": "We have no test on bands as narrow as its holes', whose masses depend strongly on the functional, and whose real carriers often hop as small polarons."}}, "run_times": {"this_property": ["r²SCAN single point with band energies, 5 runs (12 atoms, 144 k-points): from 10 s (bands at 254 k-points) to 15 s (bands at 320 k-points) on 16 vCPUs, summing to 62 s.", "r²SCAN single point with band energies (12 atoms, 144 k-points, bands at 1 k-point): 14 s on 4 vCPUs (Intel Xeon).", "BoltzTraP2, band interpolation and Boltzmann transport (12 atoms, 7 bands, 614 irreducible k-points): 13 s on 4 vCPUs (AMD EPYC).", "Together these used 18 vCPU-minutes."]}}